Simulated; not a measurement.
{"formula": "TlDyTe2", "space_group": "R-3m", "property": "lattice thermal conductivity", "of": {"temperature_K": 600}, "method": {"name": "the phonons' Boltzmann equation with three-phonon, four-phonon and isotope scattering, and wave-like tunnelling between branches, on forces from r²SCAN+rVV10", "program": "Our DFT code, phono3py 4.13 and FourPhonon 1.3, with our own scripts for the force constants", "known_error": "In our tests near 300 K, some in PBEsol, crystals that were too anharmonic for this method or had imaginary modes came out at 0.3 to 4 times the measured value."}, "notes": ["The crystal is taken as perfectly ordered, and any mixing of its elements on one kind of site, as in a solid solution, would usually lower the conductivity, and greatly if their masses differ widely.", "Wavevectors q are in the reciprocal axes of the conventional cell.", "The vibrations are calculated without spin–orbit coupling, which can shift them with such heavy atoms.", "Our tests of these vibrations against measurement had no crystal with a partly filled 4f shell in the core.", "The remaining notes are on the crystal's structure and ground state.", "Dy is calculated as trivalent, with its 4f electrons held in the core, so their moment and levels are left out. Its PAW file is pslibrary's, regenerated with an added f projector that was set by agreement with VASP.", "Without spin–orbit coupling, a narrow gap in r²SCAN+rVV10 of a compound of Sb, Te, Hg or Tl can be too wide as well as too narrow.", "With spin–orbit coupling a gap in r²SCAN+rVV10 is usually too narrow, so it needn't be nearer the real one than the gap without.", "The ground state's values with spin–orbit coupling are our DFT code's without it, plus the changes that VASP finds in r²SCAN, since our DFT code can't add it with our PAW files that hold 4f electrons in the core."], "caution": "Some of these results are doubtful; see the notes after them.", "values": {"conductivity_W_per_m_K": null}, "structure": {"cell": {"a": 4.399, "c": 24.271}, "sites": [["Tl", "3a", 0, 0, 0], ["Dy", "3b", 0, 0, 0.5], ["Te", "6c", 0, 0, 0.2384]], "relaxed_in": "r²SCAN+rVV10", "starting_structure": "a calculated one from the Materials Project"}, "ground_state": {"method": "r²SCAN+rVV10", "program": "our DFT code", "energy_above_hull_meV_per_atom": 0, "magnetic_order_without_4f_moments": "none"}, "notes_on_the_results": {"notes": ["The conductivity isn't settled, since in displacements as large as thermal motion's at 600 K the cubic forces are 31.6% of the harmonic ones, and we trust force constants of the lattice at rest only up to 30%. Its phonons' widths are on average 7.6% of their frequencies. The fitted force constants give no imaginary phonon.", "The solution itself came to 0.64 W/(m K), as a mean over directions. That and the figures below may be far off, and count as no values. In our tests, crystals that were too anharmonic mostly came out at 0.4 to 0.9 times their measured conductivities, but CuI at 4 times. The force constants were fitted to the forces in 108 randomly displaced supercells, with Born charges found by perturbation theory in our DFT code with r²SCAN.", "By direction, the solution came to 0.67 W/(m K) in the plane of a and b, and 0.58 along c.", "The heat capacity is 1.22 MJ/(m³ K). In displacements as large as classical thermal motion's, the cubic forces are 32% of the harmonic ones. The strongest bonds set that figure, which says little of a loosely held atom. Over all the modes, most of which carry little heat, the phonons' widths are on average 7.6% of their frequencies. Four-phonon collisions make 26% of the scattering of those that carry the heat.", "Half of the heat is carried by phonons below 27 cm⁻¹, and nine tenths below 98, in a spectrum that reaches 161. Half is carried by free paths of over 7.7 nm, in modes that hold 1.7% of the heat capacity. Half is carried by phonons that are faster than 1.4 km/s, and half by those that live longer than 4.8 ps. These medians follow whichever modes still carry the heat, so more scattering can raise them.", "By frequency, in steps of 20 cm⁻¹ from zero, the shares of the heat are 34, 40, 8, 7, 1, 3 and 5%, with 1% above 140. By branch, counted from the lowest at each wavevector, the first 6 carry 34, 25, 17, 3, 6 and 5%, and the other 6 together 11%.", "These are the 8 modes with the largest shares of the heat on this mesh of 3,969 wavevectors, each with its number of equivalent wavevectors, its frequency, speed and lifetime, and their joint share: branch 3 at q = (1/21, 0, 0), ×6, 12 cm⁻¹, 3.2 km/s, 27 ps, 3.9%; branch 1 at q = (0, 1/21, 1/3), ×6, 9 cm⁻¹, 1.6 km/s, 93 ps, 3.2%; branch 2 at q = (1/21, 0, 1/3), ×6, 10 cm⁻¹, 1.8 km/s, 72 ps, 3.2%; branch 3 at q = (0, 0, 1/3), ×2, 13 cm⁻¹, 2.8 km/s, 50 ps, 2.4%; branch 1 at q = (1/21, 0, 0), ×6, 7 cm⁻¹, 2.0 km/s, 31 ps, 1.9%; branch 2 at q = (1/21, 0, 0), ×6, 7 cm⁻¹, 2.0 km/s, 31 ps, 1.9%; branch 1 at q = (1/21, 0, 1/3), ×6, 9 cm⁻¹, 1.4 km/s, 63 ps, 1.8%; branch 2 at q = (1/21, 1/21, 1/3), ×12, 14 cm⁻¹, 2.0 km/s, 18 ps, 1.6%. The modes nearest Γ also stand for the longer waves that the mesh misses, so their shares, and those of the lowest frequencies, depend on the mesh. The four-phonon rates are sampled at random, so the lifetime and share of a mode that is scattered mostly that way can be far off.", "It would be 38% higher without four-phonon scattering, the same with one isotope of each element, and 1% lower by relaxation times, which treat every collision as resisting the flow. Tunnelling between modes gives 16% of it, or 0.10 W/(m K), which is left out of the shares of the heat above. Our own correction for the longest sound waves, which phono3py's mesh samples poorly, gives 7% of the conductivity. In grains of 100 nm, whose walls scatter every phonon, it is 0.54 W/(m K), or 84% as much. That includes 0.10 W/(m K) of tunnelling, which was calculated again with the walls' scattering added to the modes' widths. Of the heat in those grains, tunnelling aside, half is carried below 31 cm⁻¹ and nine tenths below 111, and the lowest three branches carry 70%. With tunnelling, the conductivity within such a grain is 0.59 W/(m K) along a, 0.59 along b and 0.45 along c. Tunnelling isn't calculated again for the mean values without four-phonon scattering and with one isotope of each element, but is held at 0.10 W/(m K).", "By the fitted force constants, the lowest optical mode at Γ is 44 cm⁻¹, moving the atoms mostly perpendicular to c, with 67% of its kinetic energy on Tl, 18% on Dy and 15% on Te; and the lowest mode of the waves that double the cell, at q = (0, 1/2, 1), is 31 cm⁻¹, with 68% of its kinetic energy on Tl, 19% on Te and 13% on Dy. Under 40 cm⁻¹ the fit can be off by tens of cm⁻¹, and can hide a weak instability. A mode can be low because its atoms are heavy, so these shares needn't show which atom is held most loosely.", "At 600 K its phonons are strongly damped. Heat then also shifts their frequencies, which is left out, and can change the value by a third or more. The 4f levels of Dy, which scatter phonons and hold heat in a real crystal, are left out.", "A separate calculation of its harmonic spectrum, by frozen waves, found no imaginary mode at its own wavevectors.", "The remaining notes are on the crystal's structure and ground state.", "The ground state's band edges weren't searched for again with spin–orbit coupling, so its gap with that may be too wide."]}, "run_times": {"this_property": ["Drawing of randomly displaced supercells: 1 s on 4 vCPUs (AMD EPYC).", "Our DFT code, r²SCAN+rVV10 single point, 58 runs: from 8 s (28 atoms, 2×2×2 k-mesh) to 26 s (32 atoms, 18 k-points) on 16 vCPUs (AMD EPYC), summing to 14 min.", "Our DFT code, r²SCAN+rVV10 single point, 54 runs: from 12 s (16 atoms, 2×2×2 k-mesh) to 41 s (20 atoms, 12 k-points) on 4 vCPUs (AMD EPYC), summing to 19 min.", "Our DFT code, r²SCAN DFPT permittivity and Born charges with their ground state (4 atoms, 108 k-points, 864-point k-mesh for the field's response in a reduced basis, 1,176-point k-mesh for the sum of the electric susceptibility): 4.0 min on 4 vCPUs (AMD EPYC).", "phono3py and FourPhonon, phonon Boltzmann transport with three-phonon scattering and randomly sampled four-phonon processes, after a fit of force constants to given forces (4 atoms, 3,969 three-phonon q-points): 3.1 min on 16 vCPUs (AMD EPYC).", "Together these used 6.0 vCPU-hours."]}}